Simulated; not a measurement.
{"formula": "Na2HfGeTe4", "space_group": "P2/m", "property": "spin–orbit splittings at the band edges", "method": {"name": "r²SCAN with spin–orbit coupling", "program": "dft", "known_error": "In our tests on 11 semiconductors with no atom heavier than tellurium, r²SCAN's split-off energies were typically 5% under the measured ones (in Carrier and Wei, arXiv:cond-mat/0403409), while its gaps are usually too narrow, and its spin splittings have had only one test against measurement (Sakano et al., arXiv:1205.3005)."}, "notes": ["The bands, and so the gap, were made self-consistent with spin–orbit coupling, with no atom moved.", "The crystal has an inversion, which with time reversal keeps every level twofold, so no band's spins are split.", "Coordinates of k are in the reciprocal axes of the conventional cell."], "caution": "The crystal's structure or ground state is in some doubt; see the notes after the results.", "values": {"r²SCAN_gap_without_the_coupling_eV": 0.41, "r²SCAN_gap_with_the_coupling_eV": 0.39, "valence_top_at": "zone-boundary point k = (0.5, 0, 0)", "conduction_bottom_at": "zone-boundary point k = (0.5, 0, −0.5)", "valence_spin_splitting_meV": 0, "valence_spin_splitting_coefficient_α_eV_Å": 0, "conduction_spin_splitting_meV": 0, "conduction_spin_splitting_coefficient_α_eV_Å": 0}, "structure": {"cell": {"a": 7.395, "b": 4.206, "c": 7.691, "beta": 107.63}, "sites": [["Na", "1a", 0, 0, 0], ["Na", "1e", 0.5, 0.5, 0], ["Hf", "1f", 0, 0.5, 0.5], ["Ge", "1g", 0.5, 0, 0.5], ["Te", "2m", 0.2357, 0, 0.7187], ["Te", "2n", 0.2512, 0.5, 0.2791]], "relaxed_in": "r²SCAN+rVV10", "starting_structure": "a calculated one from the Alexandria database"}, "ground_state": {"method": "r²SCAN+rVV10", "program": "dft", "energy_above_hull_meV_per_atom": 22, "magnetic_order": "none"}, "notes_on_the_results": {"notes": ["Without the coupling, neither edge is a threefold level that lies clear of the other bands, so no split-off energy is given.", "The remaining notes are on the crystal's structure and ground state.", "In r²SCAN+rVV10, a gap as narrow as this crystal's is often half the real one, or less."]}, "run_times": {"this_property": ["r²SCAN single point, 2 runs (8 atoms): 7 s (48 k-points) and 15 s (168 k-points) on 4 vCPUs.", "r²SCAN single point with band energies (8 atoms, 96 k-points, bands at 181 k-points): 15 s on 16 vCPUs (Intel Xeon).", "r²SCAN single point with band energies, 2 runs (8 atoms, 96 k-points): 18 s (bands at 57 k-points) and 20 s (bands at 19 k-points) on 4 vCPUs (AMD EPYC).", "r²SCAN+SOC single point with band energies (8 atoms, 72 k-points, with a search for the band edges over many further k-points): 9 s on 16 vCPUs (AMD EPYC).", "Together these used 10 vCPU-minutes."]}}